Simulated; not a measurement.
{"step": "Ta(CH3O)3(NH)* → Ta(CH3O)3* + NH*", "face": "ε-TaN(10-11)", "about": "Part of a network of reactions for the thermal atomic layer deposition of TaN on itself. The slab was cut from the crystal at rev-vdW-DF2's lattice (a = 5.210, c = 2.913 Å), and is 9.2 Å thick, with its lowest 58% of atoms held and N outermost. In rev-vdW-DF2 it had the lowest surface energy of 12 endings with the film's own formula, of 4 low-index faces that aren't polar, each in its smallest cell. In rev-vdW-DF2's tests of this slab with Cl, CO and an adatom, a finer k-mesh than the energies' moved an energy of adsorption by up to 0.02 eV (0.7%), a wider cell (where the site was the same) by 0.006 eV (0.3%), and more held layers by 0.03 eV (1.1%), where the percentages are of those energies' mean size. Vibrations are taken on a rigid slab, so by the reduced mass the stretch of a bond to one of its N, other than H's, can be a quarter or more too low. The film is taken to be this form of the crystal, though it may grow in another, or be amorphous.", "method": "Plane-wave PAW DFT in our DFT code. rev-vdW-DF2 made the structures and vibrations, from starts that learned potentials proposed, and r²SCAN+rVV10, optB88-vdW and RPBE are single points on those structures. optB88-vdW is close kin to rev-vdW-DF2, so their agreement shows little, and RPBE has no dispersion, so it binds large fragments too weakly. A star marks what is adsorbed. Each fragment is alone in its cell on a clean face, where a film that grows is crowded and rough. Energies are electronic, with no zero-point energy unless they say so. The slab is Ta48N48, with its lowest 56 atoms held, in a cell of 1.12 nm² by 27.5 Å, with a dipole correction. Its k-mesh is 2×2 shifted for structures and 3×3 shifted for energies, which are extrapolated from a Gaussian smearing of 0.2 eV. Each energy had a search for lower electronic states. rev-vdW-DF2's also tested for a magnet, and the other methods have spin only where it found one. Wavenumbers are with the slab held still, so by the reduced mass the stretch of a bond to one of its atoms is too low, by up to about half where that atom is much the lighter. Reactants and products are each at their lowest found, and apart, from runs that aren't among those timed here. Atoms count as bonded within 1.22 times the sum of their covalent radii plus 0.1 Å, and hollows of different stacking aren't told apart.", "search": "The learned potential PET-MAD began 18 scans and 40 guesses with the bonds half made, and refined the lowest, which it also tried at 24 other places. Another learned potential climbed from 32 copies of the lowest tops. DFT tried 2 of the lowest paths, and a lower one may exist. Moves between sites and conformers are taken to be faster than the step. One calculator jumped between all these structures, which is the likely cause of any warning on its trajectory's energy.", "known_errors": ["Against 15 barriers of small molecules on Ru, Rh, Ir and NiAl, derived from measurements (three are those of functionals that match molecular beams, one of them RPBE), the mean absolute error was 0.41 eV (46% of the mean size) in rev-vdW-DF2, 0.50 (55%) in r²SCAN+rVV10, 0.35 (39%) in optB88-vdW and 0.16 (18%) in RPBE. On average rev-vdW-DF2 put the 7 from the gas 0.56 eV (77%) too low, the 5 splittings on the surface 0.29 eV (31%) too low and the 3 recombinations 0.28 eV (22%) too high. In rev-vdW-DF2, 29 differences between them of over 0.2 eV (0.87 on average) were 58% off, and 86% had the right sign. So rev-vdW-DF2 missed our pass mark (0.2 eV and 25%, with differences under 50% off and 85% right in sign). RPBE met it. Trends between faces are barely tested. No measured case had a halogen, a precursor or a large ligand, or was on Mo or a silicide.", "In all 26 whole reactions that were checked against tabulated enthalpies (of metal halides, carbonyls and RuO₄), all four methods put the way from the gaseous precursor to the film too far uphill, by a mean 1.6 to 1.9 eV a molecule (47% to 57% of the mean size). Their spread doesn't show this error, and how it's shared among the steps is unknown.", "A random 162 steps were searched again on PET-MAD alone, about three times as hard and from another seed. In rev-vdW-DF2 its top was over 0.1 eV lower (about 14% of a typical barrier) in 24, and that much higher in 11. Only 10 of the lower ones were converged saddles that lead to the products, and those were at most 0.5 eV lower.", "As a test of the program alone, VASP made r²SCAN+rVV10 single points on the same structures for 1099 steps of smaller fragments without spin. Its barriers differed from our DFT code's by a mean 0.004 eV (0.6% of their mean size), and by at most 0.03."], "outcome": "The top is a saddle that was converged on DFT's forces, with a negative curvature along its mode. DFT relaxations from its two sides gave the structures before and after it. Those could stop at 0.05 eV/Å, so either may be a shelf and no true minimum.", "top_above_the_reactants_eV": {"rev-vdW-DF2": 0.55, "r²SCAN+rVV10": 0.58, "optB88-vdW": 0.52, "RPBE": 0.43, "range": "0.15 eV, 29% of their mean size (0.06 eV without RPBE)"}, "reaction_energy_eV": {"rev-vdW-DF2": 0.0, "r²SCAN+rVV10": 0.02, "optB88-vdW": -0.08, "RPBE": -0.2, "range": "0.22 eV, of values near zero (0.10 eV without RPBE)", "signs": "too near zero to tell"}, "rates": {"about": "By transition-state theory, at kT/h over the highest in free energy of the top and the two sides, with no tunnelling, diffusion or count of equivalent paths. Where two fragments meet, a constant is per site, and is to be multiplied by both coverages. The adsorbate's atoms vibrate harmonically on a rigid slab, with imaginary modes and those under 50 cm⁻¹ raised to that, which understates the entropy of what is loosely bound.", "°C": [200, 300, 400], "forward": {"rev-vdW-DF2_zero_point_change_to_the_top_eV": -0.03, "rev-vdW-DF2_prefactor_over_the_top_at_300_°C_per_s": "1.6e+13", "log10_rate_constant_per_s": {"rev-vdW-DF2": [7.6, 8.6, 9.4], "r²SCAN+rVV10": [7.4, 8.4, 9.2], "optB88-vdW": [8.0, 9.0, 9.6], "RPBE": [8.9, 9.7, 10.3], "range": [1.5, 1.3, 1.1], "range_without_RPBE": [0.6, 0.6, 0.4]}}, "backward": {"rev-vdW-DF2_zero_point_change_to_the_top_eV": 0.01, "rev-vdW-DF2_prefactor_over_the_top_at_300_°C_per_s": "2.1e+12", "log10_rate_constant_per_s": {"rev-vdW-DF2": [6.3, 7.4, 8.1], "r²SCAN+rVV10": [6.4, 7.4, 8.1], "optB88-vdW": [5.9, 7.0, 7.8], "RPBE": [5.5, 6.7, 7.5], "range": [0.9, 0.7, 0.6], "range_without_RPBE": [0.5, 0.4, 0.3]}}}, "in_rev-vdW-DF2": {"apart": {"Ta(CH3O)3(NH)*": "Ta to 2 N and 4 Ta; O to 1 Ta (×2); N to 2 Ta", "Ta(CH3O)3*": "Ta to 1 N and 4 Ta; O to 1 Ta (×2)", "NH*": "N to 3 Ta"}, "along_the_path": {"before": {"eV_against_the_top_on_the_structures_mesh": -0.56, "parting_Ta1–N17_Å": 2.2, "bonded": "Ta to 2 N and 4 Ta; O to 1 Ta (×2); N to 2 Ta"}, "top": {"eV_against_the_top_on_the_structures_mesh": 0.0, "parting_Ta1–N17_Å": 3.21, "bonded": "Ta to 2 N and 4 Ta; O to 1 Ta (×2); N to 3 Ta"}, "after": {"eV_against_the_top_on_the_structures_mesh": 0.0, "parting_Ta1–N17_Å": 3.38, "bonded": "Ta to 2 N and 4 Ta; O to 1 Ta (×2); N to 3 Ta"}}, "at_the_top": {"bonds_to_the_slab_Å": {"Ta1–N(s)": [2.03, 2.19], "Ta1–Ta(s)": [2.97, 3.0, 3.1, 3.5], "O6–Ta(s)": [2.3], "O16–Ta(s)": [2.08], "N17–Ta(s)": [2.06, 2.24, 2.63]}, "own_bonds_Å": {"Ta1–O6": 2.06, "C2–O6": 1.43, "Ta1–O11": 1.91, "C7–O11": 1.41, "Ta1–O16": 2.09, "C12–O16": 1.44}, "bader_charge_e": -0.77, "bader_charges_e": {"Ta1": 2.14, "C2": 0.49, "O6": -1.16, "C7": 0.54, "O11": -1.14, "C12": 0.46, "O16": -1.16, "N17": -1.4}, "work_function_eV": {"clean": 4.28, "with_it": 3.26}, "d_band_centre_of_the_bonded_atoms_when_clean_eV": 0.92, "largest_move_of_a_slab_atom_Å": 0.16, "wavenumbers_cm-1": "37 49 57 80 87 108 110 124 133 147 152 159 188 203 223 230 256 276 356 383 451 469 498 546 661 758 971 1018 1110 1120 1122 1136 1143 1144 1152 1405 1414 1421 1422 1427 1434 1436 1442 1442 2891 2914 2928 2957 2975 2983 2987 3004 3024 3328", "structure_Å": "Ta1 0.00 0.00 1.14; C2 -0.41 2.76 2.52; H3 0.17 3.68 2.63; H4 -0.28 2.13 3.42; H5 -1.47 3.04 2.42; O6 0.04 2.05 1.37; C7 -1.14 -1.68 3.60; H8 -0.47 -2.29 4.23; H9 -1.71 -2.36 2.93; H10 -1.85 -1.15 4.25; O11 -0.39 -0.77 2.84; C12 2.58 1.02 2.60; H13 2.44 2.08 2.38; H14 3.66 0.80 2.67; H15 2.08 0.75 3.55; O16 2.04 0.20 1.55; N17 -2.92 1.15 0.48; H18 -2.77 0.96 1.48; Ta(s) -1.75 0.32 -1.24; Ta(s) 0.31 -2.33 -0.88; Ta(s) 0.26 2.93 -0.75; N(s) 0.34 0.87 -0.84; Ta(s) 2.52 0.22 -0.48; N(s) -1.22 -1.28 0.16; Ta(s) -5.05 0.30 -0.83; Ta(s) -2.99 2.95 -0.51"}}, "doubts": ["Some of these results are doubtful; see the notes after them."], "notes_on_the_results": {"doubts": ["On a rigid slab the saddle has no imaginary mode, so its lowest one is left out of the rates."]}, "run_times": ["a search for a fragment's poses with the learned potential PET-MAD (114 atoms): 1,458 s on 16 vCPUs (Intel Xeon).", "a search for a step's saddles with the learned potential PET-MAD (114 atoms): 1,207 s on 16 vCPUs (Intel Xeon).", "rev-vdW-DF2 search for a saddle and its ends in our DFT code, with the learned potential PET-MAD choosing the steps (114 atoms): 1,583 s on 16 vCPUs (AMD EPYC).", "rev-vdW-DF2 relaxation of a slab in our DFT code (96 atoms): 72 s on 16 vCPUs (AMD EPYC).", "rev-vdW-DF2 single point on a slab in our DFT code, with a search for lower electronic states, 3 runs (96 to 114 atoms): 88 to 1,849 s each on 16 vCPUs (AMD EPYC, Intel Xeon).", "r²SCAN+rVV10 single point on a slab in our DFT code, with a search for lower electronic states, 2 runs (96 to 114 atoms): 280 to 594 s each on 16 vCPUs (AMD EPYC).", "optB88-vdW single point on a slab in our DFT code, with a search for lower electronic states, 2 runs (96 to 114 atoms): 127 to 172 s each on 16 vCPUs (AMD EPYC, Intel Xeon).", "RPBE single point on a slab in our DFT code, with a search for lower electronic states, 2 runs (96 to 114 atoms): 103 to 353 s each on 16 vCPUs (Intel Xeon).", "searches for saddles and their ends with a learned potential, and not DFT (114 atoms): 60 s on one shared H100.", "rev-vdW-DF2 force constants of an adsorbate by finite differences in our DFT code, 3 runs (114 atoms): 1,249 to 1,678 s each on 16 vCPUs (Intel Xeon)."]}